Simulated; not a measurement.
{"title": "Oxidant's insertion, on α-cristobalite SiO₂(101) with 4.9 single silanols per nm²: first AlMe₂Cl monomer binds at O–H and loses Me as CH₄; and in this step N₂O puts one oxygen into the grafted atom's bond to Me", "sort": "oxidant's insertion", "process": "Steps of this sort occur in a co-reactant's half-cycle of atomic layer deposition. These molecules and this surface are one of many combinations that were calculated for comparison, and need not be a working process.", "equation": "O–AlMeCl* + N₂O → O–AlCl(OMe)* + N₂", "notation": "A star marks what is bound to the surface. The atoms before a grafted atom count the surface's hydrogens that its ligands have taken, and it may be bonded to more. Me is methyl.", "surface": "α-cristobalite SiO₂(101) with 4.9 single silanols per nm², carrying the product of O–H* + AlMe₂Cl → O–AlMeCl* + CH₄. Its Al atom is bonded to one O and one OH of the face's own", "molecules": ["AlMe₂Cl, chlorodimethylaluminium (DMAC)", "N₂O, nitrous oxide"], "series": [{"series": "on several surfaces: first AlMe₂Cl monomer binds at X–H and loses Me as CH₄; and in this step N₂O puts one oxygen into the grafted atom's bond to Me", "what_changes": "the surface", "here": "α-cristobalite SiO₂(101) with 4.9 single silanols per nm²"}, {"series": "on α-cristobalite SiO₂(101) with 4.9 single silanols per nm²: first a precursor of Al binds at O–H and loses Me as CH₄; and in this step N₂O puts one oxygen into the grafted atom's bond to Me", "what_changes": "the rest of the precursor", "here": "AlMe₂Cl monomer"}, {"series": "on α-cristobalite SiO₂(101) with 4.9 single silanols per nm²: first AlMe₂Cl monomer binds at O–H and loses Me as CH₄; and in this step a molecule puts one oxygen into the grafted atom's bond to Me", "what_changes": "the molecule", "here": "N₂O"}], "method": {"slab": "The slab was cut from the bulk crystal, with two sheets of tetrahedra. Its lowest layers are held at the bulk's places, and their cut bonds are capped with H. Its top was annealed with the learned potential PET-MAD-S 1.6, and r²SCAN+rVV10 then chose among several forms. The cell has r²SCAN+rVV10's own lattice constants. For this record DFT relaxed all but the 40 held atoms of the slab's 117 (AlSi₃₂CH₁₈O₆₄Cl), in a periodic cell of 12.86 by 12.86 Å at 99° (1.63 nm²) that is 25 Å high. Any DFT that went into making the slab beforehand, as for its lattice constants, was done in our DFT code, another plane-wave PAW code.", "dft": "Plane-wave PAW DFT in VASP 6.6.1, with a cutoff of 500 eV, the Γ point alone, Gaussian smearing of 0.01 eV and a dipole correction. Each gas is one molecule in a box, at the same cutoff. The PAW datasets are VASP's Al, C_GW_new, Cl_h, H_GW, N_GW_new, O_GW_new and Si, whose projectors are applied in real space on slabs. Structures were converged on r²SCAN+rVV10's own forces, to 0.03 eV/Å unless a doubt says otherwise, by our optimiser, in which a learned potential only chooses the next point. Each energy is then a single point from a fresh start, with its total moment held at a whole number. Where a closed shell on a slab had orbitals that polarise easily, or a narrow gap, a start with opposed moments was tried too, and a triplet if that won, if the gap was narrow or, in r²SCAN+rVV10, if one atom had filled and empty levels close together. A molecule with a small gap was tried at other total moments. Other methods began from r²SCAN+rVV10's moments, and on a slab kept an open shell's total. The lowest state is given, and that search can miss a lower one. The values in HSE06-D3(BJ), rev-vdW-DF2 and RPBE are such single points on r²SCAN+rVV10's structures, and not those methods' own minima or saddles. RPBE has no dispersion term, so can put a state that dispersion binds, as it does a large adsorbed molecule, far too high. Short launches in RPBE start each run, seed its spins, and print the charges of r²SCAN+rVV10's orbitals, which they then hold still. Their energies and forces, of which VASP can warn, aren't used.", "search": "Paths were searched with the potential PET-MAD (PET-MAD-S 1.6, learned from r²SCAN without spin), with D3(BJ) added. From 1 choice of reacting atoms it relaxed 224 poses with the bonds half made, tried to climb from 32 of them to saddles, and drove the bonds from 20 other starts, and found 20 paths, repeats included. A second learned potential made 159 further searches for saddles and relaxed 200 poses of the adsorbed gas. The path that is given began as the second potential's proposal. 6 of the lowest paths were then tried in DFT. The record gives one that runs downhill from the gas if there is one, and otherwise the lowest, preferring those without side reactions. Each saddle has a negative curvature in DFT, and was followed down on both sides. A lower path, or another reaction altogether, may exist. Any barrier between the gas and the path's start wasn't searched for in DFT.", "zero_point_terms": "They are harmonic, from the vibrations of 12 atoms at and around the reacting bonds, with all the others held. Each is for r²SCAN+rVV10's own states, and needn't suit a method whose value is between others. DFT's are from central differences of 0.03 Å, which soften the turning of an X–H, so that a free H₂'s or HF's reads up to about 200i cm⁻¹. "}, "known_errors": ["This sort of step hasn't been checked against measurements. Where 17 of our saddles' energies from the gas were set against experiments, mostly for small molecules on silicon and metals, r²SCAN+rVV10 was off by 0.38 eV on average (70% of their mean size), and too low in 16. On the same structures the error was 0.30 eV (55%) in rev-vdW-DF2, 0.28 eV (51%) in RPBE. These checks, and any counts of repeated searches, are from calculations in our DFT code, another code. On our DFT code's structures for 81 cases, VASP's barriers and energies differed from that code's by a mean 0.016 eV in r²SCAN+rVV10 (1.4% of their mean size), by 0.009 eV or less in HSE06-D3(BJ) and RPBE (under 1%), and by 0.031 eV in rev-vdW-DF2 (3%). In the 38 quickest of 64 cases that were repeated whole, r²SCAN+rVV10's values differed by a median 0.013 eV (1%). But three of those searches ended with another path or site, and had values up to fourfold, or 1.5 eV, apart.", "In 97 random steps of this kind, searched with one potential, a second search with twice the tries found a path more than 0.1 eV lower, or one with no barrier, in 16, where barriers averaged 0.9 eV. Three slower ones hadn't ended, and neither search can find a mechanism that wasn't among its routes.", "In our DFT code, a finer k-mesh moved barriers and reaction energies by under 0.01 eV on average (under 1%), and by 0.17 eV at most.", "Energies are electronic ones, extrapolated to no smearing, with no zero-point, thermal or entropy terms and no spin–orbit coupling. They hold for this slab and coverage, and the slab's size wasn't varied for this case."], "reacting_bonds": {"site_and_mechanism": "with the oxygen entering the bond", "bonds_to_form": ["Al112–O120", "C113–O120"], "bonds_to_break": ["Al112–C113", "O120–N119"]}, "outcome": "One saddle was found on the path.", "values": [{"quantity": "barrier", "definition": "The energy of the saddle less that of the adsorbed complex. The path itself starts 0.06 eV above the latter, and no barrier between those two was calculated.", "eV": {"r²SCAN+rVV10": 1.73, "HSE06-D3(BJ)": 2.03, "rev-vdW-DF2": 1.62, "RPBE": 1.9}, "agreement": "The slab's 3 methods with dispersion span 0.41 eV, or 24% of r²SCAN+rVV10's value.", "zero_point_term_to_add_eV": {"r²SCAN+rVV10": -0.08}}, {"quantity": "saddle's energy from the gas", "definition": "The energy of the saddle less that of the reactants apart. It's negative where the saddle lies below the gas's level.", "eV": {"r²SCAN+rVV10": 1.42, "HSE06-D3(BJ)": 1.75, "rev-vdW-DF2": 1.39, "RPBE": 1.95}, "agreement": "The slab's 3 methods with dispersion agree on the sign, and span 0.36 eV, or 25% of r²SCAN+rVV10's value. RPBE, without dispersion, has the same sign as r²SCAN+rVV10.", "zero_point_term_to_add_eV": {"r²SCAN+rVV10": -0.05}}, {"quantity": "reverse barrier", "definition": "The energy of the saddle less that of the path's end.", "eV": {"r²SCAN+rVV10": 4.92, "HSE06-D3(BJ)": 5.32, "rev-vdW-DF2": 4.67, "RPBE": 4.83}, "agreement": "The slab's 3 methods with dispersion span 0.65 eV, or 13% of r²SCAN+rVV10's value.", "zero_point_term_to_add_eV": {"r²SCAN+rVV10": -0.08}}, {"quantity": "largest rise", "definition": "Each method's own largest rise from one state to a later one, between the reactants and the products, among the states that it calculated. In r²SCAN+rVV10 it's from the adsorbed complex to the saddle.", "eV": {"r²SCAN+rVV10": 1.73, "HSE06-D3(BJ)": 2.03, "rev-vdW-DF2": 1.62, "RPBE": 1.95}, "agreement": "The slab's 3 methods with dispersion span 0.41 eV, or 24% of r²SCAN+rVV10's value.", "zero_point_term_to_add_eV": {"r²SCAN+rVV10": -0.08}}, {"quantity": "adsorption energy", "definition": "The energy of the adsorbed complex less that of the reactants apart. It's negative where the gas binds, before it reacts. Only places near the reacting sites were searched.", "eV": {"r²SCAN+rVV10": -0.31, "HSE06-D3(BJ)": -0.28, "rev-vdW-DF2": -0.23, "RPBE": 0.04}, "agreement": "The slab's 3 methods with dispersion agree on the sign, and span 0.08 eV, or 26% of r²SCAN+rVV10's value. RPBE, without dispersion, has the opposite sign to r²SCAN+rVV10.", "zero_point_term_to_add_eV": {"r²SCAN+rVV10": 0.03}}, {"quantity": "reaction energy", "definition": "The energy of the products apart less that of the reactants apart. It's negative where the step releases energy. The surface after was relaxed from this path's end, and may not be in its lowest form.", "eV": {"r²SCAN+rVV10": -3.36, "HSE06-D3(BJ)": -3.43, "rev-vdW-DF2": -3.16, "RPBE": -2.99}, "agreement": "The slab's 3 methods with dispersion agree on the sign, and span 0.27 eV, or 8% of r²SCAN+rVV10's value. RPBE, without dispersion, has the same sign as r²SCAN+rVV10.", "zero_point_term_to_add_eV": {"r²SCAN+rVV10": 0.02}}, {"quantity": "reaction energy before anything leaves", "definition": "The energy of the path's end less that of the reactants apart.", "eV": {"r²SCAN+rVV10": -3.5, "HSE06-D3(BJ)": -3.57, "rev-vdW-DF2": -3.28, "RPBE": -2.88}, "agreement": "The slab's 3 methods with dispersion agree on the sign, and span 0.29 eV, or 8% of r²SCAN+rVV10's value. RPBE, without dispersion, has the same sign as r²SCAN+rVV10.", "zero_point_term_to_add_eV": {"r²SCAN+rVV10": 0.03}}, {"quantity": "desorption energy of what leaves", "definition": "The energy of the products apart less that of the path's end. It includes the surface's relaxation afterwards, and no barrier to it was searched for.", "eV": {"r²SCAN+rVV10": 0.13, "HSE06-D3(BJ)": 0.14, "rev-vdW-DF2": 0.12, "RPBE": -0.11}, "agreement": "The slab's 3 methods with dispersion agree on the sign, and span 0.02 eV, or 15% of r²SCAN+rVV10's value. RPBE, without dispersion, has the opposite sign to r²SCAN+rVV10.", "zero_point_term_to_add_eV": {"r²SCAN+rVV10": -0.01}}], "rate_constants": {"about": "log₁₀ of rates in s⁻¹ over one saddle at one site, by harmonic transition-state theory. Each takes its method's energies, and r²SCAN+rVV10's quantum vibrations of the atoms that the zero-point terms cover, with those under 50 cm⁻¹ raised to that. The spread is that of the methods with dispersion. It isn't the whole error, since tunnelling, other paths, anharmonic motion and the other atoms' entropy are left out. None is given where a barrier is too low for the theory, or from a molecule that the method binds by under 3kT. They haven't been checked against measurements, and aren't rates of growth or etching.", "tables": [{"of": "From the gas over the saddle. It's for a free site and an ideal gas at 1 Torr, and holds while adsorbed molecules mostly desorb again. None is given where they would mostly fill the site.", "rates": [{"celsius": 100, "log10_per_second": {"r²SCAN+rVV10": -16.5, "HSE06-D3(BJ)": -21.0, "rev-vdW-DF2": -16.2, "RPBE": -23.7}, "spread_in_decades": 4.8}, {"celsius": 200, "log10_per_second": {"r²SCAN+rVV10": -12.5, "HSE06-D3(BJ)": -16.0, "rev-vdW-DF2": -12.2, "RPBE": -18.1}, "spread_in_decades": 3.8}, {"celsius": 300, "log10_per_second": {"r²SCAN+rVV10": -9.8, "HSE06-D3(BJ)": -12.7, "rev-vdW-DF2": -9.6, "RPBE": -14.5}, "spread_in_decades": 3.1}, {"celsius": 400, "log10_per_second": {"r²SCAN+rVV10": -7.9, "HSE06-D3(BJ)": -10.4, "rev-vdW-DF2": -7.7, "RPBE": -11.9}, "spread_in_decades": 2.7}]}, {"of": "From the adsorbed complex over the saddle. The molecule can desorb instead, so this doesn't rank gases by how readily they react.", "rates": [{"celsius": 100, "log10_per_second": {"r²SCAN+rVV10": -10.1, "HSE06-D3(BJ)": -14.2, "rev-vdW-DF2": -8.7, "RPBE": null}, "spread_in_decades": 5.5}, {"celsius": 200, "log10_per_second": {"r²SCAN+rVV10": -5.3, "HSE06-D3(BJ)": -8.5, "rev-vdW-DF2": -4.2, "RPBE": null}, "spread_in_decades": 4.3}, {"celsius": 300, "log10_per_second": {"r²SCAN+rVV10": -2.2, "HSE06-D3(BJ)": -4.8, "rev-vdW-DF2": -1.3, "RPBE": null}, "spread_in_decades": 3.5}, {"celsius": 400, "log10_per_second": {"r²SCAN+rVV10": 0.0, "HSE06-D3(BJ)": -2.2, "rev-vdW-DF2": 0.8, "RPBE": null}, "spread_in_decades": 3.0}]}, {"of": "Backwards from the path's end over the saddle. The molecule can desorb instead, so this doesn't rank gases by how readily they react.", "rates": [{"celsius": 100, "log10_per_second": {"r²SCAN+rVV10": -54.7, "HSE06-D3(BJ)": -60.1, "rev-vdW-DF2": -51.4, "RPBE": null}, "spread_in_decades": 8.7}, {"celsius": 200, "log10_per_second": {"r²SCAN+rVV10": null, "HSE06-D3(BJ)": -45.3, "rev-vdW-DF2": null, "RPBE": null}}]}]}, "notes": ["A separate search over sites and conformers found no product of this equation alone that lies more than 0.05 eV below this path's.", "HSE06-D3(BJ)'s exact exchange is on VASP's coarser grid (PRECFOCK = Fast). "], "states": {"about": "All of these are r²SCAN+rVV10's, unless a key names another method. An atom's number is its place in the cell, and a bonded neighbour is any atom within about 1.3 times the sum of the covalent radii, which at a saddle can be a mere contact. Energies count from the surface before the step, with any arriving gas far away. An imaginary wavenumber is from DFT's curvature along a direction that the optimiser's model gave, so its size is roughly a lower limit. Stiff vibrations are the harmonic ones above 1300 cm⁻¹, of the atoms around the reacting bonds alone. A slab's gap and edges are those of the whole thin slab at its k-points, surface states and underside included, so they aren't the material's own. Where a molecule has no bound empty level, its LUMO is a state of its box. The dipole is the whole cell's, and is positive where its positive end is on top. Bader's charges are from VASP's smooth valence density, in basins that critic2 found, and in tests lay up to 0.23 e from those of our DFT code (about 6% of Si's, and 10% of H's). Bader's charges are left out where their basins were doubtful, and on a slab with covalent bonds between like atoms, where their signs can mislead. Hirshfeld's are on another scale, and are usually several times smaller. ", "in_order": [{"state": "the surface before the step", "is": "a minimum", "lengths_Å": {"Al112–C113": 1.93}, "stiff_vibrations_per_cm": [1439, 1440, 3009, 3088, 3090, 3502], "bonded_neighbours_Å": {"Al112": "O98 1.73, O105 1.95, C113 1.93, Cl117 2.15", "C113": "H114 1.09, H116 1.10, H115 1.10, Al112 1.93"}, "bader_charges_e": {"Al112": 2.4, "C113": -0.7}, "hirshfeld_charges_e": {"Al112": 0.48, "C113": -0.28}, "gap_eV": {"r²SCAN+rVV10": 5.51, "HSE06-D3(BJ)": 6.39}, "band_edges_from_the_vacuum_eV": {"r²SCAN+rVV10": {"highest_filled": -7.32, "lowest_empty": -1.82}, "HSE06-D3(BJ)": {"highest_filled": -7.99, "lowest_empty": -1.6}}, "dipole_e_Å": -0.3}, {"state": "the arriving gas", "is": "a molecule of N₂O", "lengths_Å": {"O120–N119": 1.18}, "stiff_vibrations_per_cm": [1355, 2382], "bonded_neighbours_Å": {"N119": "N118 1.13, O120 1.18", "O120": "N119 1.18"}, "bader_charges_e": {"N119": 0.11, "O120": -0.4}, "hirshfeld_charges_e": {"N119": 0.21, "O120": -0.12}, "homo_lumo_gap_eV": {"r²SCAN+rVV10": 7.38, "HSE06-D3(BJ)": 8.59}}, {"state": "the adsorbed complex", "is": "a minimum off the path, the lowest that was found with the gas whole, which may lie at another site", "energy_eV": -0.31, "lengths_Å": {"O120–N119": 1.19, "O120–H102": 1.81, "O120–O105": 2.78}, "stiff_vibrations_per_cm": [1335, 1444, 1449, 2396, 3004, 3079, 3090, 3483], "bonded_neighbours_Å": {"H102": "O105 0.98", "O105": "H102 0.98, Si81 1.68, Al112 1.94", "N119": "N118 1.12, O120 1.19", "O120": "N119 1.19"}, "bader_charges_e": {"H102": 0.71, "O105": -1.55, "N119": 0.08, "O120": -0.45, "sum over the atoms from the gas": 0.01}, "hirshfeld_charges_e": {"H102": 0.15, "O105": -0.2, "N119": 0.23, "O120": -0.07}, "gap_eV": {"r²SCAN+rVV10": 5.13, "HSE06-D3(BJ)": 6.28}, "dipole_e_Å": -0.16}, {"state": "the path's start", "is": "a minimum", "energy_eV": -0.25, "lengths_Å": {"Al112–O120": 3.38, "C113–O120": 3.86, "Al112–C113": 1.94, "O120–N119": 1.18}}, {"state": "the saddle", "is": "a saddle", "energy_eV": 1.42, "lengths_Å": {"Al112–O120": 1.88, "C113–O120": 2.23, "Al112–C113": 2.09, "O120–N119": 1.52}, "angles_deg": {"C113–Al112–O120": 68, "N119–O120–Al112": 115, "Al112–C113–O120": 52, "N119–O120–C113": 169}, "imaginary_wavenumber_per_cm": 746, "stiff_vibrations_per_cm": [1399, 1458, 2239, 3004, 3111, 3179, 3563], "bonded_neighbours_Å": {"Al112": "O98 1.74, O120 1.88, O105 2.03, C113 2.09, Cl117 2.15", "C113": "H116 1.08, H114 1.10, H115 1.10, Al112 2.09", "N119": "N118 1.11, O120 1.52", "O120": "N119 1.52, Al112 1.88"}, "bader_charges_e": {"Al112": 2.44, "C113": -0.45, "N119": 0.02, "O120": -0.63}, "hirshfeld_charges_e": {"Al112": 0.42, "C113": -0.19, "N119": 0.15, "O120": -0.14}, "gap_eV": {"r²SCAN+rVV10": 2.93, "HSE06-D3(BJ)": 3.73}, "dipole_e_Å": -0.16}, {"state": "the path's end", "is": "a minimum", "energy_eV": -3.5, "lengths_Å": {"Al112–O120": 1.72, "C113–O120": 1.42, "Al112–C113": 2.81, "O120–N119": 3.59}, "stiff_vibrations_per_cm": [1475, 1483, 1495, 2475, 2984, 3050, 3077, 3589], "bonded_neighbours_Å": {"Al112": "O98 1.71, O120 1.72, O105 1.92, Cl117 2.12", "C113": "H116 1.09, H115 1.10, H114 1.10, O120 1.42", "N119": "N118 1.10", "O120": "C113 1.42, Al112 1.72"}, "bader_charges_e": {"Al112": 2.46, "C113": 0.57, "N119": 0.05, "O120": -1.36}, "hirshfeld_charges_e": {"Al112": 0.5, "C113": -0.03, "N119": 0.02, "O120": -0.26}, "gap_eV": {"r²SCAN+rVV10": 5.7, "HSE06-D3(BJ)": 6.75}, "dipole_e_Å": -0.19}, {"state": "the surface after the step", "is": "a minimum", "lengths_Å": {"Al112–O120": 1.72, "C113–O120": 1.42, "Al112–C113": 2.82}, "stiff_vibrations_per_cm": [1475, 1484, 1495, 2984, 3050, 3076, 3597], "bonded_neighbours_Å": {"Al112": "O98 1.71, O120 1.72, O105 1.92, Cl117 2.12", "C113": "H116 1.09, H115 1.10, H114 1.10, O120 1.42", "O120": "C113 1.42, Al112 1.72"}, "bader_charges_e": {"Al112": 2.46, "C113": 0.6, "O120": -1.37}, "hirshfeld_charges_e": {"Al112": 0.51, "C113": -0.03, "O120": -0.26}, "gap_eV": {"r²SCAN+rVV10": 5.69, "HSE06-D3(BJ)": 6.73}, "band_edges_from_the_vacuum_eV": {"r²SCAN+rVV10": {"highest_filled": -7.39, "lowest_empty": -1.7}, "HSE06-D3(BJ)": {"highest_filled": -8.26, "lowest_empty": -1.52}}, "dipole_e_Å": -0.18}, {"state": "the leaving gas", "is": "a molecule of N₂", "stiff_vibrations_per_cm": [2477], "bonded_neighbours_Å": {"N119": "N118 1.10"}, "hirshfeld_charges_e": {"N119": 0.0}, "homo_lumo_gap_eV": {"r²SCAN+rVV10": 9.08, "HSE06-D3(BJ)": 10.75}}]}, "structures": {"about": "Positions in Å of the reacting groups and the atoms that hold them, with the vacuum along +z. The slab is periodic in its plane, so two bonded atoms may be printed a cell apart. The minima and saddles are r²SCAN+rVV10's.", "the path's start": "O98 1.64 11.25 13.79; O105 4.61 11.36 14.07; Al112 2.88 11.37 14.99; C113 2.90 12.99 16.06; H114 3.30 13.87 15.53; H115 3.55 12.86 16.93; H116 1.91 13.24 16.46; Cl117 3.12 9.48 16.00; N118 -0.48 8.74 15.02; N119 -0.34 9.69 15.61; O120 -0.19 10.68 16.23", "the saddle": "O98 1.72 11.32 13.75; O105 4.59 11.44 14.07; Al112 2.82 11.61 15.05; C113 3.54 13.47 15.69; H114 3.80 13.97 14.75; H115 4.43 13.06 16.18; H116 3.07 14.18 16.37; Cl117 3.24 9.83 16.18; N118 -0.72 11.62 15.48; N119 0.16 11.96 16.08; O120 1.56 12.54 16.09", "the path's end": "O98 1.65 11.23 13.79; O105 4.61 11.51 14.10; Al112 2.88 11.59 14.92; C113 3.61 13.97 16.22; H114 4.28 14.58 15.59; H115 4.22 13.32 16.85; H116 3.04 14.65 16.86; Cl117 3.23 10.09 16.37; N118 -1.17 11.62 15.33; N119 -0.48 11.78 16.17; O120 2.71 13.23 15.40"}, "run_times": ["search for the lowest product with the learned potential PET-MAD and D3(BJ), 2 runs (120 to 122 atoms): 502 to 595 s each on 16 vCPUs (AMD EPYC).", "first guesses at the step's saddles with the learned potential PET-MAD and D3(BJ), 2 runs (120 to 122 atoms): 527 to 544 s each on 16 vCPUs (AMD EPYC).", "relaxations with a learned potential, and not DFT, 3 runs (117 to 120 atoms): 40 to 74 s each on one shared H100.", "checks of the proposed structures with the learned potential PET-MAD and D3(BJ), 3 runs (120 to 122 atoms): 39 to 235 s each on 8 vCPUs (AMD EPYC, Intel Xeon).", "r²SCAN+rVV10 relaxation in VASP, with the learned potential PET-MAD choosing the steps (112 atoms): 765 s on 16 vCPUs (AMD EPYC).", "r²SCAN+rVV10 single point in VASP, after a rough start in RPBE, 19 runs (112 to 120 atoms): 226 to 1,111 s each on 32 vCPUs (AMD EPYC, Intel Xeon).", "r²SCAN+rVV10 relaxation of a molecule in VASP, with the learned potential PET-MAD choosing the steps, 3 runs (2 to 10 atoms): 82 to 507 s each on 8 vCPUs (AMD EPYC).", "r²SCAN+rVV10 single point of a molecule in VASP, after a rough start in RPBE, 3 runs (2 to 10 atoms): 96 to 121 s each on 8 vCPUs (AMD EPYC).", "r²SCAN+rVV10 relaxation in VASP, with the learned potential PET-MAD choosing the steps, 15 runs (117 to 120 atoms): 271 to 14,186 s each on 32 vCPUs (AMD EPYC, Intel Xeon).", "search for the step's paths with the learned potential PET-MAD and D3(BJ) (120 atoms): 4,864 s on 16 vCPUs (AMD EPYC).", "searches for saddles and their ends with a learned potential, and not DFT, 3 runs (120 atoms): 45 to 230 s each on one shared H100.", "turning groups about their bonds, with no energies: 3 s on 4 vCPUs (AMD EPYC).", "r²SCAN+rVV10 search for saddles and their ends in VASP, with the learned potential PET-MAD choosing the steps (120 atoms): 11,218 s on 32 vCPUs (Intel Xeon).", "rev-vdW-DF2 single point of a molecule in VASP, after a rough start in RPBE, 2 runs (2 to 3 atoms): 25 to 33 s each on 8 vCPUs (AMD EPYC, Intel Xeon).", "RPBE single point of a molecule in VASP, after a rough start in RPBE, 2 runs (2 to 3 atoms): 13 to 21 s each on 8 vCPUs (AMD EPYC, Intel Xeon).", "HSE06-D3(BJ) single point of a molecule in VASP, after a rough start in RPBE, 2 runs (2 to 3 atoms): 22 to 31 s each on 8 vCPUs (AMD EPYC).", "rev-vdW-DF2 single point in VASP, after a rough start in RPBE, 5 runs (117 to 120 atoms): 192 to 796 s each on 16 vCPUs (AMD EPYC, Intel Xeon).", "RPBE single point in VASP, after a rough start in RPBE, 5 runs (117 to 120 atoms): 177 to 480 s each on 16 vCPUs (AMD EPYC, Intel Xeon).", "HSE06-D3(BJ) single point in VASP, after a rough start in RPBE, 5 runs (117 to 120 atoms): 406 to 2,975 s each on 32 vCPUs (AMD EPYC, Intel Xeon).", "r²SCAN+rVV10 force constants by finite differences in VASP, 5 runs (117 to 120 atoms): 3,569 to 6,254 s each on 32 vCPUs (AMD EPYC).", "r²SCAN+rVV10 force constants by finite differences in VASP, 2 runs (2 to 3 atoms): 190 to 437 s each on 8 vCPUs (AMD EPYC, Intel Xeon)."]}